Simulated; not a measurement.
{"formula": "BaYCuTe2Se", "space_group": "Cmcm", "property": "relaxed structure and formation energy", "method": {"name": "r²SCAN+rVV10", "program": "dft", "known_error": "On compounds with a large volume per atom in our tests, it missed measured formation enthalpies by 0.06 eV per atom and volumes by 1.7% on average. Its competing phases and elements may have used one too. Put on one zero, their energies agreed within 0.13 meV per atom in nine of ten, but about one magnetic run in fifty ended in another state."}, "notes": ["A learned potential took the relaxation's first steps, and DFT finished it. No distortion of lower symmetry was looked for, except any that an order of spins or orbitals brings, so the crystal may be unstable against one.", "The values with spin–orbit coupling rest on a further run, with no atom moved. All the others leave it out.", "The hull is built from a list of measured and predicted phases of these elements, in the same method. Most of those were relaxed by a learned potential and then loosely by DFT, which in a few left the potential's cell as it was.", "In our tests the cohesive energies of 22 transition metals missed by 0.4 eV per atom on average, and a compound carries its elements' errors in proportion.", "Our list of phases has no other structure of this formula, so none was compared.", "r²SCAN+rVV10 puts Cu's and Ag's filled d levels too high, so such a compound's gap is typically 0.6 to 1.1 eV too narrow, and can close.", "With spin–orbit coupling a gap in r²SCAN+rVV10 is usually too narrow, so it needn't be nearer the real one than the gap without."], "structure": {"cell": {"a": 4.327, "b": 14.663, "c": 10.849}, "sites": [["Ba", "4c", 0, 0.2693, 0.25], ["Y", "4a", 0, 0, 0], ["Cu", "4c", 0, 0.5293, 0.25], ["Te", "8f", 0, 0.3595, 0.5609], ["Se", "4c", 0, 0.9383, 0.25]], "relaxed_in": "r²SCAN+rVV10", "before_relaxation": {"source": "a calculated one from the Open Quantum Materials Database", "space_group": "Cmcm", "cell": {"a": 4.369, "b": 14.806, "c": 10.938}, "sites": [["Ba", "4c", 0, 0.2679, 0.25], ["Y", "4a", 0, 0, 0], ["Cu", "4c", 0, 0.5273, 0.25], ["Te", "8f", 0, 0.3606, 0.5615], ["Se", "4c", 0, 0.9368, 0.25]]}}, "values": {"formation_energy_eV_per_atom": -1.608, "energy_above_hull_meV_per_atom": 0, "cohesive_energy_eV_per_atom": 4.68, "band_gap_eV": 0.81, "gap_is_direct": false, "least_direct_gap_eV": 1.26, "density_g_per_cm3": 6.02, "volume_Å3_per_atom": 28.68, "magnetic_order": "none", "formation_energy_with_spin_orbit_eV_per_atom": -1.602, "band_gap_with_spin_orbit_eV": 0.67, "least_direct_gap_with_spin_orbit_eV": 1.13, "dimensions_of_bonding": 3, "is_polar": false, "nearest_neighbours_Å": {"Cu–Se": 2.54, "Cu–Te": 2.62, "Y–Se": 2.86, "Ba–Se": 3.29}, "neighbours": {"Ba": "2 Se at 3.29 Å and 6 Te (4 at 3.53 and 2 at 3.62 Å)", "Y": "2 Se at 2.86 Å and 4 Te at 3.06 Å [YSe₂Te₄ octahedron]", "Cu": "2 Se at 2.54 Å and 2 Te at 2.62 Å [CuSe₂Te₂ tetrahedron, angles 103 to 117°]", "Te": "1 Cu at 2.62 Å, 2 Y at 3.06 Å and 3 Ba (2 at 3.53 and 1 at 3.62 Å)", "Se": "2 Cu at 2.54 Å (117° apart), 2 Y at 2.86 Å and 2 Ba at 3.29 Å"}, "shortest_distances_of_other_pairs_Å": {"Y–Cu": 3.5, "Ba–Cu": 3.81}, "lowest_mixture_of_other_formulas": [{"formula": "BaYCuTe3", "space_group": "Cmcm", "share_of_atoms": 0.667, "formation_energy_eV_per_atom": -1.482, "structure_is_from": "the Materials Project"}, {"formula": "BaYCuSe3", "space_group": "Cmcm", "share_of_atoms": 0.333, "formation_energy_eV_per_atom": -1.858, "structure_is_from": "the Materials Project"}], "energy_above_that_mixture_meV_per_atom": -1}, "notes_on_the_results": {"notes": ["Through its 6 Te and 2 Se, Ba shares faces with 2 Ba, edges with 4 Ba, 6 Y and 3 Cu, and corners with 4 Y and 4 Cu. Through its 4 Te and 2 Se, Y shares edges with 6 Ba, 2 Y and 4 Cu, and corners with 4 Ba and 2 Y (Y–Se–Y 143°). Through its 2 Te and 2 Se, Cu shares edges with 3 Ba and 4 Y, and corners with 4 Ba and 2 Cu (Cu–Se–Cu 117°).", "The formation energy is relative to bcc Ba, hcp Y (ferromagnetic in r²SCAN+rVV10, unlike the real metal; the moments lower that metal by about 40 meV per Y atom), fcc Cu, trigonal Te and trigonal Se.", "No moments survive from a start with parallel spins.", "The band gap is indirect, from Γ to the zone-boundary point k = (0, 1, 0). The least direct gap lies at the zone-boundary point k = (0, 1, 0). Here k is in the reciprocal axes of the conventional cell."]}, "run_times": {"relaxation_and_ground_state": ["The learned potential PET-MAD, first guess at the structure, which DFT may not use (12 atoms): 17 s on 4 vCPUs (AMD EPYC).", "r²SCAN+rVV10 single point, 3 runs (12 atoms): from 10 s (48 k-points) to 26 s (48 k-points, spin-polarised) on 4 vCPUs (AMD EPYC), summing to 51 s.", "r²SCAN+rVV10 single point (12 atoms, 160 k-points): 10 s on 16 vCPUs (AMD EPYC).", "r²SCAN+rVV10 relaxation (12 atoms, 81 k-points, 6 steps): 14 s on 16 vCPUs (AMD EPYC).", "r²SCAN+rVV10 single point with band energies (12 atoms, 80 k-points, bands at 71 k-points): 12 s on 16 vCPUs (AMD EPYC).", "r²SCAN+rVV10 single point with band energies (12 atoms, 80 k-points, bands at 15 k-points): 14 s on 4 vCPUs (AMD EPYC).", "r²SCAN+rVV10+SOC single point with band energies, 2 runs (12 atoms, 48 k-points): 18 s (bands at 9 k-points) and 24 s (with a search for the band edges over many further k-points) on 16 vCPUs (AMD EPYC).", "Together these used 26 vCPU-minutes."]}}